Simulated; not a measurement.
{"formula": "InAsTe3", "space_group": "P2_1/m", "property": "Raman spectrum", "method": {"name": "harmonic modes at Γ, from force constants by displacements in r²SCAN+rVV10", "program": "The DFT code, with our own scripts for the modes and their symmetries", "known_error": "In our tests on 8 metals, half of 23 measured Raman lines were met within 2.1%, but three were 13 to 15% off."}, "notes": ["Only a few kinds of bond are examined in naming a mode's motion, so it may also stretch others.", "The lines' areas aren't calculated.", "The k-points can move a metal's low modes far: in our tests a denser mesh raised one by half in one metal, and made a large imaginary one real in another.", "The values leave out spin–orbit coupling."], "caution": "Some of these results are doubtful; see the notes after them.", "structure": {"cell": {"a": 7.06, "b": 4.163, "c": 10.237, "beta": 90.63}, "sites": [["In", "2e", 0.086, 0.25, 0.3245], ["As", "2e", 0.4047, 0.25, 0.702], ["Te", "2e", 0.0841, 0.25, 0.8425], ["Te", "2e", 0.4321, 0.25, 0.1567], ["Te", "2e", 0.7456, 0.25, 0.4979]], "relaxed_in": "r²SCAN+rVV10", "starting_structure": "a calculated one from the Alexandria database"}, "values": {"lines_allowed_by_symmetry": 15, "strongest_line_cm-1": null, "strongest_line_percent_of_area": null, "strongest_line_efficiency_1e-9_per_cm_per_sr": null, "total_efficiency_1e-9_per_cm_per_sr": null, "lines": [{"frequency_cm-1": 38, "symmetry": "Ag", "kinetic_energy_and_motion": "Te 62%, In 22%, As 16%"}, {"frequency_cm-1": 46, "symmetry": "Bg", "kinetic_energy_and_motion": "Te 62%, In 20%, As 18%"}, {"frequency_cm-1": 48, "symmetry": "Ag", "kinetic_energy_and_motion": "Te 49%, In 28%, As 23%"}, {"frequency_cm-1": 53, "symmetry": "Bg", "kinetic_energy_and_motion": "Te 48%, In 27%, As 25%"}, {"frequency_cm-1": 69, "symmetry": "Ag", "kinetic_energy_and_motion": "Te 64%, In 22%"}, {"frequency_cm-1": 74, "symmetry": "Bg", "kinetic_energy_and_motion": "Te 70%, As 30%; stretches As–Te"}, {"frequency_cm-1": 75, "symmetry": "Ag", "kinetic_energy_and_motion": "Te 68%, In 26%"}, {"frequency_cm-1": 86, "symmetry": "Ag", "kinetic_energy_and_motion": "Te 85%"}, {"frequency_cm-1": 107, "symmetry": "Bg", "kinetic_energy_and_motion": "Te 68%, In 24%"}, {"frequency_cm-1": 117, "symmetry": "Ag", "kinetic_energy_and_motion": "Te 91%"}, {"frequency_cm-1": 123, "symmetry": "Ag", "kinetic_energy_and_motion": "Te 67%, In 32%"}, {"frequency_cm-1": 129, "symmetry": "Ag", "kinetic_energy_and_motion": "Te 54%, In 45%"}, {"frequency_cm-1": 134, "symmetry": "Bg", "kinetic_energy_and_motion": "Te 51%, In 29%, As 20%"}, {"frequency_cm-1": 170, "symmetry": "Ag", "kinetic_energy_and_motion": "As 69%, Te 30%; stretches As–Te"}, {"frequency_cm-1": 196, "symmetry": "Ag", "kinetic_energy_and_motion": "As 54%, Te 31%, In 16%; stretches As–Te"}], "optical_modes_by_where_symmetry_allows_them": {"Raman": "10Ag + 5Bg", "infrared": "4Au + 8Bu"}}, "ground_state": {"method": "r²SCAN+rVV10", "program": "dft", "energy_above_hull_meV_per_atom": 25, "magnetic_order": "none"}, "notes_on_the_results": {"notes": ["In r²SCAN+rVV10 the crystal has no gap, so any laser would be in resonance.", "A separate calculation of its harmonic spectrum, by frozen waves, found no imaginary mode at its own wavevectors.", "The remaining notes are on the crystal's structure and ground state.", "The ground state's bands, in r²SCAN+rVV10, touch or overlap only slightly, and that functional can close a real gap.", "Spin–orbit coupling takes the ground state's density of states at the Fermi level from 0.02 to 0.06 per eV per atom."]}, "run_times": {"this_property": ["r²SCAN+rVV10 finite-difference Γ-point phonons with their ground state (10 atoms, 288 k-points): 17 min on 16 vCPUs (Intel Xeon)."]}}